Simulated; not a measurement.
{"formula": "Mg2FeV3O11", "space_group": "P-1", "property": "band gap", "method": {"name": "HSE06, without phonons or spin–orbit coupling", "program": "dft", "known_error": "In our tests on 44 magnetic insulators of 3d metals, HSE06 missed the measured gap, mostly an edge of absorption, by 0.7 eV on average, and was usually too wide."}, "notes": ["Whether the gap is direct is judged in the zone of the magnetic cell, which is twice as large as the crystal's primitive cell and folds its bands.", "Excitations within a partly filled d shell can absorb light far below this gap.", "The remaining notes are on the crystal's structure and ground state.", "r²SCAN+U can choose the wrong magnetic order, or give one to a crystal that really has none."], "values": {"band_gap_eV": 3.47, "gap_type": "indirect, but nearly direct", "least_direct_gap_eV": 3.49, "sizes_of_the_largest_moments_within_atomic_spheres_μB": {"Fe": 4.03}}, "structure": {"cell": {"a": 6.415, "b": 6.788, "c": 10.089, "alpha": 97.62, "beta": 103.17, "gamma": 101.53}, "sites": [["Mg", "2i", 0.1703, 0.3765, 0.3368], ["Mg", "2i", 0.3054, 0.327, 0.9962], ["Fe", "2i", 0.2438, 0.9961, 0.7279], ["V", "2i", 0.2667, 0.8299, 0.0325], ["V", "2i", 0.3016, 0.9265, 0.3747], ["V", "2i", 0.3324, 0.5091, 0.7039], ["O", "2i", 0.0069, 0.7341, 0.0164], ["O", "2i", 0.0961, 0.0566, 0.3327], ["O", "2i", 0.1657, 0.6901, 0.71], ["O", "2i", 0.1894, 0.6842, 0.3468], ["O", "2i", 0.2604, 0.2918, 0.7734], ["O", "2i", 0.2874, 0.019, 0.9319], ["O", "2i", 0.3054, 0.4263, 0.5392], ["O", "2i", 0.37, 0.9963, 0.5648], ["O", "2i", 0.3687, 0.6282, 0.9827], ["O", "2i", 0.3913, 0.3787, 0.2213], ["O", "2i", 0.3996, 0.9413, 0.2085]], "relaxed_in": "r²SCAN+U (U = 2.5 eV on Fe and 1 eV on V)", "starting_structure": "a calculated one from the Open Quantum Materials Database"}, "ground_state": {"method": "r²SCAN+U", "program": "dft", "energy_above_hull_meV_per_atom": 4, "band_gap_eV": 2.44, "magnetic_order": "antiferromagnetic"}, "run_times": {"this_property": ["HSE06 single point with band energies (68 atoms, 8 k-points, bands at 1 k-point, spin-polarised): 80 s on 32 vCPUs (AMD EPYC)."]}}